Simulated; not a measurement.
{"formula": "NaLi2ScBr6", "space_group": "C2", "property": "relaxed structure and formation energy", "method": {"name": "r²SCAN+rVV10", "program": "dft"}, "notes": ["A learned potential took the relaxation's first steps, and DFT finished it. No distortion of lower symmetry was looked for, except any that an order of spins or orbitals brings, so the crystal may be unstable against one.", "The hull is built from a list of measured and predicted phases of these elements, in the same method. Most of those were relaxed by a learned potential and then loosely by DFT, which in a few left the potential's cell as it was.", "In our tests the cohesive energies of 22 transition metals missed by 0.4 eV per atom on average, and a compound carries its elements' errors in proportion.", "A label such as Li1 counts that element's sites, in the structure's order.", "The formation energy is relative to bcc Na, bcc Li, hcp Sc (ferromagnetic in r²SCAN+rVV10, unlike the real metal; the moments lower that metal by about 40 meV per Sc atom) and solid Br₂.", "Our list of phases has no other structure of this formula, so none was compared.", "The gap of a halide in r²SCAN+rVV10 is typically 25 to 35% too narrow, by our tests."], "structure": {"cell": {"a": 6.712, "b": 11.621, "c": 7.089, "beta": 108.9}, "sites": [["Na", "2a", 0, 0, 0], ["Li", "2b", 0, 0.5032, 0.5], ["Li", "2b", 0, 0.8389, 0.5], ["Sc", "2b", 0, 0.1702, 0.5], ["Br", "4c", 0.2406, 0.0086, 0.7274], ["Br", "4c", 0.2392, 0.3325, 0.7249], ["Br", "4c", 0.2485, 0.1707, 0.2755]], "relaxed_in": "r²SCAN+rVV10", "before_relaxation": {"source": "a calculated one, made by putting other elements into a structure from the Materials Project or the Crystallography Open Database and relaxing it with the learned potential PET-OMat", "space_group": "C2", "cell": {"a": 6.835, "b": 11.764, "c": 7.442, "beta": 108.49}, "sites": [["Na", "2a", 0, 0, 0], ["Li", "2b", 0, 0.4973, 0.5], ["Li", "2b", 0, 0.8358, 0.5], ["Sc", "2b", 0, 0.1671, 0.5], ["Br", "4c", 0.2328, 0.0064, 0.7195], ["Br", "4c", 0.2367, 0.3299, 0.7129], ["Br", "4c", 0.2493, 0.1652, 0.2873]]}}, "values": {"formation_energy_eV_per_atom": -1.832, "energy_above_hull_meV_per_atom": 4, "cohesive_energy_eV_per_atom": 3.58, "band_gap_eV": 3.62, "gap_is_direct": false, "least_direct_gap_eV": 3.68, "density_g_per_cm3": 3.56, "volume_Å3_per_atom": 26.15, "magnetic_order": "none", "dimensions_of_bonding": 3, "is_polar": true, "nearest_neighbours_Å": {"Sc–Br": 2.65, "Li–Br": 2.72, "Na–Br": 2.89}, "neighbours": {"Na": "6 Br (2 at 2.89, 2 at 2.90 and 2 at 2.91 Å) [NaBr₆ octahedron, angles 81 to 97°]", "Li1 and Li2": "6 Br at 2.72 to 2.73 Å [LiBr₆ octahedron, angles 86 to 92°]", "Sc": "6 Br at 2.65 Å [ScBr₆ octahedron]", "Br1, Br2 and Br3": "1 Sc at 2.65 Å, 2 Li at 2.72 to 2.73 Å and 1 Na at 2.89 to 2.91 Å"}, "shortest_distances_of_other_pairs_Å": {"Li–Sc": 3.85, "Li–Li": 3.86}, "lowest_mixture_of_other_formulas": [{"formula": "LiBr", "space_group": "Fm-3m", "share_of_atoms": 0.4, "formation_energy_eV_per_atom": -1.736, "structure_is_from": "the Materials Project"}, {"formula": "ScBr3", "space_group": "R-3", "share_of_atoms": 0.4, "formation_energy_eV_per_atom": -1.954, "structure_is_by_analogy": true}, {"formula": "NaBr", "space_group": "Fm-3m", "share_of_atoms": 0.2, "formation_energy_eV_per_atom": -1.8, "structure_is_from": "the Materials Project"}], "energy_above_that_mixture_meV_per_atom": 4}, "notes_on_the_results": {"notes": ["Through its 6 Br, Na shares edges with 4 Li and 2 Sc, and corners with 4 Li and 2 Sc. Through its 6 Br, each Li shares edges with 2 Na, 3 Li and 3 Sc, and corners with 2 Na. Through its 6 Br, Sc shares edges with 2 Na and 6 Li, and corners with 2 Na.", "No moments survive from a start with parallel spins.", "The band gap is indirect, from Γ to the zone-boundary point k = (0.5, 0.5, −0.5). The least direct gap lies at the zone-boundary point k = (0, 1, 0). Here k is in the reciprocal axes of the conventional cell."], "on_the_method": {"known_error": "On compounds with a large volume per atom in our tests, it missed measured formation enthalpies by 0.06 eV per atom and volumes by 1.7% on average. Its competing phases and elements may have used any of our builds. Put on one zero, their energies agreed within 0.13 meV per atom in nine of ten, but about one magnetic run in fifty ended in another state."}}, "run_times": {"relaxation_and_ground_state": ["r²SCAN+rVV10 single point (10 atoms, 32 k-points, spin-polarised): 11 s on 4 vCPUs (AMD EPYC).", "r²SCAN+rVV10 single point (10 atoms, 160 k-points): 8 s on 16 vCPUs (AMD EPYC).", "r²SCAN+rVV10 relaxation (10 atoms, 32 k-points, 6 steps): 10 s on 16 vCPUs (AMD EPYC).", "r²SCAN+rVV10 single point with band energies (10 atoms, 32 k-points, bands at 83 k-points): 8 s on 16 vCPUs (AMD EPYC).", "r²SCAN+rVV10 single point with band energies (10 atoms, 32 k-points, bands at 17 k-points): 14 s on 4 vCPUs (AMD EPYC).", "Together these used 8.6 vCPU-minutes."]}}